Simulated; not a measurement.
{"formula": "Cs2TiSe3", "space_group": "Cmcm", "property": "effective masses", "method": {"name": "r²SCAN+rVV10 without spin–orbit coupling or phonons, as the bare bands' conductivity masses, averaged over each edge's carriers at 300 K", "program": "The DFT code and BoltzTraP2 26.3.1", "known_error": "In our tests against HSE06 with spin–orbit coupling, r²SCAN's mean masses were 8% off for the electrons of 12 semiconductors and 13% off for the holes of nine, which were mostly too light."}, "notes": ["A carrier's mass is the harmonic mean over directions.", "The distance to the next band is the least at one k-point, among the states within 0.1 eV of the edge.", "Coordinates of k are in the reciprocal axes of the conventional cell.", "The remaining notes are on the crystal's structure and ground state.", "The gap in r²SCAN+rVV10 is typically 20 to 30% too narrow, by our tests."], "values": {"electron_mass_mₑ": 0.99, "electron_masses_by_direction_mₑ": {"along c": 0.34, "along a": 19, "along b": 24}, "electron_density_of_states_mass_mₑ": 2.9, "effective_density_of_conduction_states_at_300_K_per_cm3": 1.2e+20, "conduction_bottom_at": "zone-boundary point k = (1, 0, 0)", "distance_to_the_next_conduction_band_eV": 0.61, "hole_mass_mₑ": 0.64, "hole_masses_by_direction_mₑ": {"along c": 0.22, "along b": 6.2, "along a": 45}, "hole_density_of_states_mass_mₑ": 2.6, "effective_density_of_valence_states_at_300_K_per_cm3": 1e+20, "valence_top_at": "zone-boundary point k = (1, 0, 0)", "distance_to_the_next_valence_band_eV": 0.0}, "structure": {"cell": {"a": 12.816, "b": 9.414, "c": 6.821}, "sites": [["Cs", "8g", 0.1532, 0.1638, 0.25], ["Ti", "4c", 0, 0.5794, 0.25], ["Se", "4c", 0, 0.8296, 0.25], ["Se", "8e", 0.3672, 0, 0]], "relaxed_in": "r²SCAN+rVV10", "starting_structure": "a calculated one from the Alexandria database"}, "ground_state": {"method": "r²SCAN+rVV10", "program": "dft", "energy_above_hull_meV_per_atom": 0, "magnetic_order": "none"}, "notes_on_the_results": {"notes": ["The remaining notes are on the crystal's structure and ground state.", "An estimate puts this formula's other structure higher. It rests on a stored DFT result in the DFT code's r²SCAN, shifted by a fit to the scale of the DFT code's r²SCAN+rVV10. Only the shift depends on a structure that a learned potential relaxed."]}, "run_times": {"this_property": ["r²SCAN+rVV10 single point with band energies, 6 runs (12 atoms, 24 k-points): from 6 s (bands at 32 k-points) to 27 s (bands at 320 k-points) on 16 vCPUs, summing to 1.7 min.", "BoltzTraP2, band interpolation and Boltzmann transport (12 atoms, 4 bands, 611 irreducible k-points): 12 s on 4 vCPUs (AMD EPYC).", "Together these used 29 vCPU-minutes."]}}